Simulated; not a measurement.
{"formula": "Sr7In3O2", "space_group": "Cmmm", "property": "relaxed structure and formation energy", "method": {"name": "r²SCAN", "program": "dft", "known_error": "On alloys and other crystals with few anions or none in our tests, it missed measured formation enthalpies by 0.05 eV per atom and volumes by 1.5% on average. Its competing phases and elements may have used one too. Put on one zero, their energies agreed within 0.13 meV per atom in nine of ten, but about one magnetic run in fifty ended in another state."}, "notes": ["A learned potential took the relaxation's first steps, and DFT finished it. No distortion of lower symmetry was looked for, except any that an order of spins or orbitals brings, so the crystal may be unstable against one.", "The hull is built from a list of measured and predicted phases of these elements, in the same method. Most of those were relaxed by a learned potential and then loosely by DFT, which in a few left the potential's cell as it was.", "The states at the Fermi level are averaged over about 0.1 eV.", "A label such as Sr1 counts that element's sites, in the structure's order.", "Our list of phases has no other structure of this formula, so none was compared."], "caution": "Some of these results are doubtful; see the notes after them.", "structure": {"cell": {"a": 5.106, "b": 25.475, "c": 5.268}, "sites": [["Sr", "2a", 0, 0, 0], ["Sr", "4i", 0, 0.2015, 0], ["Sr", "4i", 0, 0.3997, 0], ["Sr", "4j", 0, 0.102, 0.5], ["In", "2c", 0.5, 0, 0.5], ["In", "4j", 0, 0.2919, 0.5], ["O", "4i", 0, 0.103, 0]], "relaxed_in": "r²SCAN", "before_relaxation": {"source": "a calculated one from the Alexandria database", "space_group": "Cmmm", "cell": {"a": 5.178, "b": 25.585, "c": 5.295}, "sites": [["Sr", "2a", 0, 0, 0], ["Sr", "4i", 0, 0.2018, 0], ["Sr", "4i", 0, 0.3995, 0], ["Sr", "4j", 0, 0.1015, 0.5], ["In", "2c", 0.5, 0, 0.5], ["In", "4j", 0, 0.2929, 0.5], ["O", "4i", 0, 0.1032, 0]]}}, "values": {"formation_energy_eV_per_atom": -1.308, "energy_above_hull_meV_per_atom": 4, "cohesive_energy_eV_per_atom": 3.43, "band_gap_eV": 0.0, "states_at_fermi_level_per_eV_per_atom": 0.32, "unenhanced_sommerfeld_coefficient_mJ_per_K2_per_mol_of_atoms": 0.76, "density_g_per_cm3": 4.8, "volume_Å3_per_atom": 28.55, "magnetic_order": "ferromagnetic", "kind_of_order_is_decided_in_this_method": false, "net_moment_μB_per_formula_unit": 0.29, "dimensions_of_bonding": 3, "is_polar": false, "nearest_neighbours_Å": {"Sr–O": 2.51, "In–In": 3.33, "Sr–In": 3.5}, "neighbours": {"Sr1, Sr3 and Sr4": "2 O at 2.55 to 2.63 Å (177 to 180° apart), 8 Sr at 3.61 to 3.70 Å and 4 In at 3.64 to 3.81 Å", "Sr2": "1 O at 2.51 Å, 6 In (2 at 3.50 and 4 at 3.67 Å) and 6 Sr (2 at 3.55, 2 at 3.63 and 2 at 3.66 Å)", "In1": "12 Sr (4 at 3.64 and 8 at 3.67 Å) [cuboctahedron]", "In2": "2 In at 3.33 Å and 10 Sr at 3.50 to 3.81 Å [cuboctahedron]", "O": "6 Sr (1 at 2.51, 2 at 2.55 and 3 at 2.63 Å) [OSr₆ octahedron]"}, "lowest_mixture_of_other_formulas": [{"formula": "Sr3InO", "space_group": "Pm-3m", "share_of_atoms": 0.833, "formation_energy_eV_per_atom": -1.462, "structure_is_from": "OQMD"}, {"formula": "SrIn", "space_group": "Fdd2", "share_of_atoms": 0.167, "formation_energy_eV_per_atom": -0.564, "structure_is_from": "the Materials Project"}], "energy_above_that_mixture_meV_per_atom": 4}, "notes_on_the_results": {"notes": ["The formation energy is relative to fcc Sr (ferromagnetic in r²SCAN, unlike the real metal; the moments lower it by about 8 meV per atom), tetragonal In and O₂ molecules.", "The relaxed crystal is itself among the listed phases, one from Alexandria.", "The magnetic order is undecided, since no order with opposed spins was tried. DFT often gives a metal weak moments that the real one lacks, so this one's may not be real."]}, "run_times": {"relaxation_and_ground_state": ["The learned potential PET-MAD, first guess at the structure, which DFT may not use (12 atoms): 10 s on 4 vCPUs (AMD EPYC).", "r²SCAN single point (12 atoms, 36 k-points, spin-polarised): 3 s on one H100 GPU.", "r²SCAN single point, 3 runs (12 atoms): from 8 s (100 k-points, light settings) to 28 s (320 k-points) on 4 vCPUs, summing to 47 s.", "r²SCAN single point, 2 runs (12 atoms, spin-polarised): 8 s (100 k-points, light settings) and 26 s (320 k-points) on 16 vCPUs.", "r²SCAN relaxation (12 atoms, 100 k-points, spin-polarised, 5 steps): 4 s on one H100 GPU.", "r²SCAN single point with band energies (12 atoms, 320 k-points, bands at 125 k-points, spin-polarised): 2.9 min on 4 vCPUs (Intel Xeon Platinum 8488C).", "Together these used 24 vCPU-minutes and 7 s of an H100."]}}